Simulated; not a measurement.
{"formula": "BiSbSe3", "space_group": "Pnma", "property": "point defect", "of": {"defect": "Bi vacancy"}, "method": {"name": "HSE06 supercell at one k-point, with the atoms held where r²SCAN+rVV10 left them after a search in PBEsol, and corrected for its size", "program": "VASP 6.6.1, with our DFT code for the band gap and the permittivities, and pydefect 0.10.1 for the correction", "known_error": "This sort of defect wasn't checked systematically, but donors' levels deeper than 0.1 eV were 0.3 eV from measured ones on average, and anion vacancies' 0.5 eV."}, "notes": ["Charges from +1 to −3 were calculated, in a supercell of 60 atoms whose images lie 11.6 Å apart. There, at one mean-value k-point, away from Γ, VASP relaxed 39 defect structures with PBEsol, and then, with r²SCAN+rVV10, the best at each charge that the defect held. A relaxation stops, often at its first step in the second functional, once it is predicted to gain under 4 meV more in the first or 8 meV in the second, and that gain is counted. One that runs out of steps may have up to 50 meV left. The size correction (after Kumagai and Oba) uses a static permittivity of 16 to 128 by axis.", "At a charge of −1 or above, the vacancy's holes can bond the anions around it in many ways. So further starting structures brought those anions together, or moved one towards the empty site. The most promising new structures, if any, were also relaxed in r²SCAN+rVV10, and count where it finds them clearly lower. A still lower one isn't ruled out.", "Only the nearest neighbours are listed, so longer bonds may be left out.", "The remaining notes are on the crystal's structure and ground state.", "The ground state's band edges weren't searched for again with spin–orbit coupling, so its gap with that may be too wide. The ground state's two gaps alone don't show whether spin–orbit coupling has inverted the bands.", "Without spin–orbit coupling, the gap in r²SCAN+rVV10 of a compound of Pb, Bi or Po can be far wider than the real one, as it is in PbTe and Bi₂Te₃.", "With spin–orbit coupling a gap in r²SCAN+rVV10 is usually too narrow, unless the bands are inverted, so it needn't be nearer the real one than the gap without."], "caution": "Some of these results are doubtful; see the notes after them.", "structure": {"cell": {"a": 11.902, "b": 4.065, "c": 11.578}, "sites": [["Bi", "4c", 0.0098, 0.25, 0.1671], ["Sb", "4c", 0.3517, 0.25, 0.9546], ["Se", "4c", 0.0543, 0.25, 0.6293], ["Se", "4c", 0.2105, 0.25, 0.3049], ["Se", "4c", 0.3728, 0.25, 0.5556]], "relaxed_in": "r²SCAN+rVV10", "starting_structure": "a calculated one from the Materials Project"}, "values": {"host_band_gap_eV": 1.34, "stable_charges": [1, -3], "further_charges_may_be_stable": true, "transition_levels": [{"charges": "+1/-3", "above_valence_band_eV": 0.78, "below_conduction_band_eV": 0.56}]}, "ground_state": {"method": "r²SCAN+rVV10", "program": "our DFT code", "energy_above_hull_meV_per_atom": 5, "magnetic_order": "none"}, "notes_on_the_results": {"notes": ["VASP then ran HSE06 on five of the defect's structures and on the perfect cell, with the atoms held. Those are the states that were stable in r²SCAN or might become so, and the hybrid hasn't tested any other charge. The valence-band top is the perfect cell's highest level, moved by r²SCAN's step from its k-point to the true top, and the gap of 1.3 eV is HSE06's by our DFT code. These values leave out spin–orbit coupling, which narrows the ground state's gap by 0.29 eV.", "As the Fermi level rises through the gap, the defect's charge goes from +1 to −3. (+1/−3) lies 0.78 eV above the valence-band top and 0.56 eV below the conduction-band bottom. It takes more than one electron at once (negative U), and there the charge 0 lies 0.56 eV higher by a hydrogen-like estimate, −1 lies 0.16 eV higher and −2 lies 0.51 eV higher.", "Counting from the valence-band top, the study from r²SCAN+rVV10's energies, in the same gap, has (+1/−3) at 0.67 eV.", "At a charge of −3, its 6 nearest Se (at first 2.78 to 3.20 Å away) move by up to 0.3 Å outwards and 0.2 Å inwards. At a charge of +1, one Se atom nearby moves 2.4 Å, into the empty site, and then has 2 Se at 2.37 to 2.46 Å.", "The study in r²SCAN has these doubts, which the hybrid hasn't tested. With the Fermi level at the valence-band top, Se on Bi's site and a distant vacancy of Se together cost 0.6 eV less, so there this vacancy may turn into such a pair."]}, "run_times": {"this_property": ["Our DFT code, r²SCAN single point (20 atoms, 20 k-points): 20 s on 4 vCPUs (Intel Xeon 6975P-C).", "Our DFT code, r²SCAN single point (20 atoms, 84 k-points): 15 s on 16 vCPUs (AMD EPYC).", "Our DFT code, r²SCAN single point with band energies, 3 runs (20 atoms, 20 k-points): from 13 s (bands at 22 k-points) to 21 s (bands at 54 k-points) on 16 vCPUs (AMD EPYC), summing to 50 s.", "Our DFT code, r²SCAN single point with band energies, 3 runs (20 atoms): from 18 s (20 k-points, bands at 10 k-points) to 28 s (32 k-points, bands at 4 k-points) on 4 vCPUs, summing to 72 s.", "Our DFT code, HSE06 single point with band energies (20 atoms, 32 k-points, bands at 3 k-points): 4.4 min on 32 vCPUs (AMD EPYC).", "Our DFT code, r²SCAN DFPT Γ-point phonons, permittivity and Born charges with their ground state (20 atoms, 40 k-points, further k-points of its own for the field's response): 49 min on 4 vCPUs (AMD EPYC 7R43).", "pydefect, finite-size charge corrections, 45 runs: 2 to 4 s each on 4 vCPUs (AMD EPYC), summing to 2.1 min.", "Its runs, timed or not, include those on the perfect crystal, and the semilocal search for the defect's structures."]}}